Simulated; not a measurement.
{"formula": "BaSrAg2S2F2", "space_group": "P4mm", "property": "relaxed structure and formation energy", "method": {"name": "r²SCAN", "program": "dft", "known_error": "On compounds other than oxides and halides in our tests, it missed measured formation enthalpies by 0.06 eV per atom and volumes by 1.6% on average. Its competing phases and elements may have used any of our builds. Put on one zero, their energies agreed within 0.13 meV per atom in nine of ten, but about one magnetic run in fifty ended in another state."}, "notes": ["A learned potential took the relaxation's first steps, and DFT finished it. No distortion of lower symmetry was looked for, except any that an order of spins or orbitals brings, so the crystal may be unstable against one.", "The hull is built from a list of measured and predicted phases of these elements, in the same method. Most of those were relaxed by a learned potential and then loosely by DFT, which in a few left the potential's cell as it was.", "In our tests the cohesive energies of 22 transition metals missed by 0.4 eV per atom on average, and a compound carries its elements' errors in proportion.", "A label such as S1 counts that element's sites, in the structure's order.", "Our list of phases has no other structure of this formula, so none was compared.", "r²SCAN puts Cu's and Ag's filled d levels too high, so such a compound's gap is typically 0.6 to 1.1 eV too narrow, and can close."], "values": {"formation_energy_eV_per_atom": -2.265, "energy_above_hull_meV_per_atom": 6, "cohesive_energy_eV_per_atom": 4.42, "band_gap_eV": 1.77, "gap_is_direct": true, "least_direct_gap_eV": 1.77, "density_g_per_cm3": 5.64, "volume_Å3_per_atom": 19.97, "magnetic_order": "none", "dimensions_of_bonding": 3, "is_polar": true, "nearest_neighbours_Å": {"Sr–F": 2.48, "Ba–F": 2.63, "Ag–S": 2.68}, "neighbours": {"Ag": "4 S (2 at 2.68 and 2 at 2.70 Å) and 4 Ag at 2.94 Å [AgS₄ tetrahedron, angles 101 to 114°]", "Ba": "4 F at 2.63 Å and 4 S at 3.28 Å", "Sr": "4 F at 2.48 Å and 4 S at 3.26 Å", "S1": "4 Ag at 2.68 Å and 4 Sr at 3.26 Å", "S2": "4 Ag at 2.70 Å and 4 Ba at 3.28 Å", "F": "2 Sr at 2.48 Å and 2 Ba at 2.63 Å"}, "shortest_distances_of_other_pairs_Å": {"Ag–Sr": 3.72, "Ag–Ba": 3.81}, "lowest_mixture_of_other_formulas": [{"formula": "BaAgSF", "space_group": "P4/nmm", "share_of_atoms": 0.5, "formation_energy_eV_per_atom": -2.274, "structure_is_from": "the Materials Project"}, {"formula": "SrAgSF", "space_group": "P4/nmm", "share_of_atoms": 0.5, "formation_energy_eV_per_atom": -2.269, "structure_is_from": "the Materials Project"}], "energy_above_that_mixture_meV_per_atom": 6}, "structure": {"cell": {"a": 4.155, "c": 9.253}, "sites": [["Ag", "2c", 0.5, 0, 0], ["Ba", "1a", 0, 0, 0.3447], ["Sr", "1b", 0.5, 0.5, 0.666], ["S", "1a", 0, 0, 0.8176], ["S", "1b", 0.5, 0.5, 0.1862], ["F", "2c", 0.5, 0, 0.5192]], "relaxed_in": "r²SCAN", "before_relaxation": {"source": "a calculated one from the Open Quantum Materials Database", "space_group": "P4mm", "cell": {"a": 4.144, "c": 9.118}, "sites": [["Ag", "2c", 0.5, 0, 0], ["Ba", "1a", 0, 0, 0.3424], ["Sr", "1b", 0.5, 0.5, 0.6704], ["S", "1a", 0, 0, 0.8181], ["S", "1b", 0.5, 0.5, 0.189], ["F", "2c", 0.5, 0, 0.521]]}}, "notes_on_the_results": {"notes": ["Through its 4 S, Ag shares edges with 4 Ag, 2 Ba and 2 Sr, and corners with 4 Ag (Ag–S–Ag 101 to 102°), 4 Ba and 4 Sr. Through its 4 S and 4 F, Ba shares faces with 4 Ba, edges with 4 Ag and 4 Sr, and corners with 8 Ag and 4 Ba. Through its 4 S and 4 F, Sr shares faces with 4 Sr, edges with 4 Ag and 4 Ba, and corners with 8 Ag and 4 Sr.", "The formation energy is relative to fcc Ag, bcc Ba, fcc Sr (ferromagnetic in r²SCAN, unlike the real metal; the moments lower that metal by about 8 meV per Sr atom), orthorhombic S₈ and F₂ molecules.", "No moments survive from a start with parallel spins.", "The band gap is direct, at Γ."]}, "run_times": {"relaxation_and_ground_state": ["The learned potential PET-MAD, first guess at the structure, which DFT may not use (8 atoms): 11 s on 4 vCPUs (AMD EPYC).", "r²SCAN single point, 2 runs (8 atoms): 12 s (256 k-points) and 16 s (64 k-points, spin-polarised) on 4 vCPUs (AMD EPYC).", "r²SCAN relaxation (8 atoms, 64 k-points, 5 steps): 14 s on 4 vCPUs (AMD EPYC).", "r²SCAN single point with band energies, 2 runs (8 atoms, 64 k-points): 9 s (bands at 3 k-points) and 17 s (bands at 58 k-points) on 4 vCPUs (AMD EPYC).", "Together these used 5.3 vCPU-minutes."]}}